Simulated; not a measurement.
{"property": "capture of carriers at a defect's level", "host": "cubic BN", "formula": "BN", "space_group": "F-43m", "defect": "an interstitial B", "symbol": "B_i", "level": "(+1/0)", "method": "Every value is calculated by DFT, and not measured, in our plane-wave PAW DFT code. Each is under its method's name: the screened hybrid HSE06; DD-r²SCAN, which is r²SCAN with a share of 1/ε∞ = 0.224 of unscreened exact exchange; the middle-range hybrid HISS; or plain r²SCAN, whose gap is too narrow. The cell has 216 sites, on r²SCAN's lattice, with one mean-value k-point and smooth cutoffs centred on 480 eV (HSE06 and HISS) and 510 eV (DD-r²SCAN and r²SCAN). Each charge's start came from a search of many sites, shapes and spins in r²SCAN and HSE06. HSE06 relaxed those starts. To find two states that a downhill path joins, one charge's structure is then given the other charge and relaxed. Each method relaxed both states at those spins, and followed each along the line through the minima, with closed shells kept unpolarised. Lower electronic states were searched for at both minima's structures, and not at the other points. The points take a looser SCF tolerance than the default, which moved a test's energy by under 0.2 meV. Where the carrier leaves its orbital on the defect, the difference of the two curves is extended as a straight line. Levels have Kumagai and Oba's correction (Phys. Rev. B 89, 195205), and count from that method's own band edges. The ions beyond the cell are added, as a second vibration that a point charge displaces, to the relaxation energies, Huang–Rhys factors, light, barriers and cross-sections. Cross-sections follow Alkauskas, Yan and Van de Walle (Phys. Rev. B 90, 075202), on each method's anharmonic curves. All take HSE06's electron–phonon coupling with the bands within 26 meV of the edge, uncorrected for the cell's charge, and a point charge's Sommerfeld factor at HSE06's harmonic mean mass. That analysis is by our own code. There is no spin–orbit coupling, dispersion term, vibrational entropy or narrowing of the gap by vibrations.", "lab_check": {"result": "This kind missed most of the marks that were set before it was compared with measurements. Only its levels passed. The figures are HSE06's, mostly for Si, Ge and GaN, and no gate oxide or silicon nitride was checked.", "levels": "Passed in HSE06 and DD-r²SCAN, and missed in the other two. 55 of 57 were found, and missed by 0.13 eV on average (10% of the gap), and by up to 0.67. DD-r²SCAN's missed by 0.13, HISS's by 0.18 and r²SCAN's by 0.28. Differences within a host missed by 0.14 eV, which is 90% of their mean size, though those over 0.2 eV had the right sign in 93% of pairs. The only three in oxides (Ga₂O₃ and ZnO) were all about 0.4 eV too shallow (34 to 71% of their depth). HSE06's gaps of GaN and AlN are 8% too narrow, and the other hybrids' 5 to 16% too wide. Oxides' gaps may be further off.", "relaxation_energies": "Missed. 20 were too large by 0.17 eV on average (53% of the measured mean), as an offset and not a factor, and the other hybrids' were larger still. In GaN about 0.07 eV of that comes from how the measured ones are defined. Changes within a host were good to 28%, and those over 0.1 eV had the right sign in 96% of pairs. Ten phonon energies were 37% too low, largely as they leave out the ions beyond the cell.", "light": "Missed. All 16 energies were too low, by 0.45 eV on average (17%; DD-r²SCAN's missed by 12% and HISS's by 11%) and by up to 1.3 in ZnO, though changes over 0.2 eV within a host all had the right sign. Ten widths in GaN were within 11% on average, but their order was unreliable.", "cross_sections": "Missed badly. 30 of 44 got a value. The 16 that release under three times their relaxation energy were off by a median factor of 10, and by up to 10⁵. The other 14 were off by a median factor of about 6,000, and by up to 10¹⁰ or more, nearly all too low, as were all 7 at attractive centres.", "barriers": "Missed. The cross-sections' own had a value for only 11, which missed by 0.02 eV on average, or as much as their size. Of the 16 classical barriers on the curves, 8 were under 0.1 eV, and the rest were 0.12 to 2.3 eV. So a high barrier or a small cross-section here doesn't show that the real capture is slow."}, "known_error": "A random sample, of 69 levels of 25 defects, was repeated in HSE06 in a cell about twice as large, at one k-point. In gaps over 2 eV the levels moved by 0.3% of the gap on average, the relaxation energies by 1.5% of their mean and the barriers by 5% of theirs. In narrower gaps those were 1.3%, 7% and 27%, the last mostly in a few cases. Cross-sections typically moved under twofold, but at worst by over 10⁵ (in Ge). By the later, fuller set of those repeats, about one in nine distances between the minima, and one in seven Huang–Rhys factors, moved by 10% or more. Searching 26 crossings in all coordinates changed their barriers by about 20% of their mean, and lowered 5 by over 0.1 eV. In a small cell, VASP's HSE06 repeated 172 sums of the two relaxation energies to 0.3% of their mean in the wider gaps, and to 0.5% in the narrower. In one more it ended in another electronic state, and was 55% higher. A barrier that rests on an extended curve is rough. Searching 47 defects again, with three times the random moves, found a state that was over 0.1 eV lower at 5 of their 154 stable charges (3%), all in oxides.", "definitions": "Q is the mass-weighted distance along the straight line from the higher charge's minimum (x = 0) to the lower's (x = 1). A charge's relaxation energy is its energy at the other's structure above its own minimum. Its phonon energy is from the cell's curvature along Q about that minimum, and its Huang–Rhys factor counts the phonons in its relaxation. A barrier on the curves is the least classical energy at which the two states meet, with the carrier at its band's edge. Tunnelling or a crossing off the line can make a real activation energy far lower, and a repulsive centre's field adds to it. Marcus's is (released − λ)²/4λ, for the mean relaxation energy λ, where the two are within twofold. A capture is inverted if it releases more than the final charge's relaxation energy. Light's energies are vertical ones, between the level and that band's edge. They're given where they lie in the gap and both charges keep the carrier on the defect, and don't show that it glows. A width is at half height, for a Gaussian. It takes one vibration along the line for all those in the cell, and so is narrower than they would give wherever soft and stiff ones both take part. A cross-section is for direct capture by many phonons alone, into one final structure, and is the coefficient over √(3kT/m), with the density-of-states mass. It leaves out capture through excited or hydrogen-like states, other vibrations, Auger capture and light, so a real one can be far larger. The carrier is taken to be in its band, though many oxides trap holes by themselves. A host's atom between the sites, with an empty site beside it, has sometimes just swung aside by about 1 Å, with its bonds whole. A small v is a vacancy.", "notes_with_values_in_HSE06_unless_they_name_another_method": ["Some of these results are doubtful; see the notes after them."], "band_gap_eV": {"HSE06": 5.79, "DD-r²SCAN": 6.68, "HISS": 6.65, "r²SCAN": 5.0}, "level_above_valence_band_eV": {"HSE06": 2.76, "DD-r²SCAN": 3.1, "HISS": 3.25, "r²SCAN": 2.05}, "distance_between_the_minima_u½Å": {"HSE06": 3.49, "DD-r²SCAN": 3.49, "HISS": 3.49, "r²SCAN": 3.5}, "longest_move_of_an_atom_Å": {"HSE06": 0.6, "DD-r²SCAN": 0.6, "HISS": 0.6, "r²SCAN": 0.6}, "part_of_each_relaxation_energy_from_ions_beyond_the_cell_eV": 0.15, "states": [{"charge": 1, "net_spin_μB": 0, "structure_in_HSE06": "One B lies 0.65 Å from a 4-fold site of N, with 1 N at 1.23 Å and 1 B at 1.42 Å. Of the host's other atoms, these have drawn apart: N–B from 1.56 to 2.65 Å.", "relaxation_energy_eV": {"HSE06": 1.02, "DD-r²SCAN": 1.1, "HISS": 1.33, "r²SCAN": 0.76}, "phonon_energy_meV": {"HSE06": 96, "DD-r²SCAN": 97, "HISS": 98, "r²SCAN": 95}, "Huang_Rhys_factor": {"HSE06": 9.9, "DD-r²SCAN": 11.0, "HISS": 13.0, "r²SCAN": 7.3}}, {"charge": 0, "net_spin_μB": 1, "structure_in_HSE06": "Of the host's other atoms, these have drawn apart: N–B from 1.56 to 2.33 Å and N–B from 1.56 to 2.33 Å.", "relaxation_energy_eV": {"HSE06": 2.4, "DD-r²SCAN": 2.55, "HISS": 2.56, "r²SCAN": 2.43}, "phonon_energy_meV": {"HSE06": 102, "DD-r²SCAN": 104, "HISS": 104, "r²SCAN": 103}, "Huang_Rhys_factor": {"HSE06": 23.0, "DD-r²SCAN": 24.0, "HISS": 24.0, "r²SCAN": 23.0}}], "electron_capture": {"reaction": "B_i(+1) + e⁻ → B_i(0)", "centre": "attractive", "energy_released_eV": {"HSE06": 3.03, "DD-r²SCAN": 3.58, "HISS": 3.4, "r²SCAN": 2.94}, "barrier_rests_on_an_extended_curve_in": "HSE06, DD-r²SCAN, HISS and r²SCAN", "barrier_on_the_curves_eV": {"HSE06": "0.1 to 0.2, by where the extension begins", "DD-r²SCAN": "0.0 to 0.7, by where the extension begins", "HISS": "0.1 to 0.4, by where the extension begins"}, "Marcus's_barrier_eV": {"HISS": 0.27}, "emitted_light_eV": {"HSE06": 0.63, "DD-r²SCAN": 1.03, "HISS": 0.84, "r²SCAN": 0.51}, "absorbed_light_that_frees_the_carrier_eV": {"HSE06": 4.05, "DD-r²SCAN": 4.68, "HISS": 4.73, "r²SCAN": 3.7}, "doubts_on_the_cross_section": "The coupling was taken at a minimum beyond the stretch over which the curves follow one orbital, so it may be another orbital's. An attractive centre often captures much faster through its hydrogen-like states. A value over 1.0e-13 cm² passes what s-wave scattering allows at 300 K, so it only shows that the capture is very fast.", "direct_multiphonon_cross_section_at_300_K_cm²": {"r²SCAN": 4.4e-13}, "in_HSE06": {"coupling_eV_per_u½Å": 0.13, "coupling_taken_at": "B_i(0)", "Sommerfeld_factor_at_300_K": 14.0}}, "hole_capture": {"reaction": "B_i(0) + h⁺ → B_i(+1)", "centre": "neutral", "energy_released_eV": {"HSE06": 2.76, "DD-r²SCAN": 3.1, "HISS": 3.25, "r²SCAN": 2.05}, "barrier_rests_on_an_extended_curve_in": "HSE06, DD-r²SCAN, HISS and r²SCAN", "Marcus's_barrier_eV": {"HISS": 0.22}, "emitted_light_eV": {"HSE06": 1.74, "DD-r²SCAN": 2.0, "HISS": 1.92, "r²SCAN": 1.29}, "absorbed_light_that_frees_the_carrier_eV": {"HSE06": 5.15, "DD-r²SCAN": 5.65, "HISS": 5.81, "r²SCAN": 4.48}, "doubts_on_the_cross_section": "In HSE06 and r²SCAN the curves cross close to the minimum at which the coupling was taken, where a coupling that is linear in the move vanishes, so the cross-section may be off tenfold or more, mostly by being too small. The coupling was taken at a minimum beyond the stretch over which the curves follow one orbital, so it may be another orbital's.", "direct_multiphonon_cross_section_at_300_K_cm²": {"HSE06": 1.7e-19, "DD-r²SCAN": 2.5e-20, "HISS": 1.4e-19, "r²SCAN": 4.2e-18}, "its_range_among_the_hybrids_in_decades": 0.8, "in_HSE06": {"coupling_eV_per_u½Å": 0.066, "coupling_taken_at": "B_i(0)", "Sommerfeld_factor_at_300_K": 1.0, "coefficient_at_300_K_cm³_per_s": 2e-12, "cross_section_cm²": {"150 K": 2.2e-19, "450 K": 1.9e-19}, "its_activation_energy_near_300_K_eV": 0.0}}, "agreement_between_methods": {"the_level_lies": {"in the gap's lower half": "HSE06, DD-r²SCAN, HISS and r²SCAN"}, "the_electron's_capture_is": {"inverted": "HSE06, DD-r²SCAN, HISS and r²SCAN"}, "the_hole's_capture_is": {"inverted": "HSE06, DD-r²SCAN, HISS and r²SCAN"}, "range_of_λ_among_the_hybrids_as_percent_of_its_mean": 13}, "atoms_in_HSE06": {"orbital_that_takes_the_carrier": "By Löwdin's projections at x = 0.4 and one k-point, which can make like atoms differ, it has 26% on B1 (mostly p), 23% on N1 (mostly p) and 13% on B3 (mostly p), and 2% on the half of the atoms that is furthest from the defect.", "bonds_and_near_distances_that_change_most_Å_from_+1_to_0": ["N1–B3 1.594 → 2.329", "B3–B1 2.062 → 1.553", "N1–B4 1.590 → 1.427", "B5–N1 1.590 → 1.427", "B2–B1 1.419 → 1.552", "B6–N2 1.584 → 1.519"], "columns": "atom | place at x = 0, in Å from the defect's middle | move to x = 1, in Å | moments at x = 0 and 1, in μB | Bader charges likewise", "nearest_atoms": ["B1 | 0.00 0.00 0.00 | 0.20 0.37 -0.37 | 0.00 0.13 | 0.80 0.26", "N1 | -0.72 0.71 -0.71 | -0.36 -0.34 0.34 | 0.00 0.39 | -2.36 -2.05", "B2 | 0.81 -0.82 0.82 | -0.07 0.16 -0.16 | 0.00 0.10 | 2.04 1.89", "B3 | 0.53 1.41 -1.41 | 0.21 -0.01 0.01 | 0.00 0.10 | 2.24 1.89", "B4 | -1.42 -0.54 -1.41 | -0.09 -0.06 0.08 | 0.00 0.02 | 2.24 2.26", "B5 | -1.42 1.41 0.54 | -0.09 -0.08 0.06 | 0.00 0.02 | 2.24 2.26", "N2 | -2.18 -1.42 -0.38 | -0.10 -0.09 0.01 | 0.00 0.02 | -2.22 -2.23"]}, "curves_in_HSE06": {"columns": "x | Q in u½Å | the cell's energy in eV above its own minimum, of B_i(+1) | of B_i(0). Brackets mark a point that the curve leaves out, as one charge's electrons are changing their state there or before it, and a dash one that wasn't obtained.", "points": ["-0.37 | -1.31 | 2.617 | (3.986)", "-0.28 | -0.98 | 1.413 | (3.000)", "-0.19 | -0.66 | 0.611 | (2.421)", "-0.13 | -0.45 | 0.263 | (2.224)", "0.00 | 0.00 | 0.000 | (2.247)", "0.20 | 0.70 | 0.424 | (2.621)", "0.40 | 1.40 | 1.032 | 2.639", "0.60 | 2.10 | 1.090 | 1.753", "0.80 | 2.79 | (0.756) | 0.563", "1.00 | 3.49 | (0.867) | 0.000", "1.10 | 3.86 | (1.349) | 0.184", "1.19 | 4.15 | (1.986) | 0.605", "1.39 | 4.84 | (4.416) | 2.596"]}, "host_crystal": {"primitive_cell_Å": ["1.8049 -1.8049 0.0000", "-1.8049 0.0000 -1.8049", "1.8049 1.8049 0.0000"], "supercell_matrix": [[-3, 0, 3], [-3, 0, -3], [-3, -6, -3]], "nearest_image_Å": 10.8, "means_over_directions_in_r²SCAN": {"optical_permittivity": 4.46, "static_permittivity": 6.93, "mean_longitudinal_optical_phonon_meV": 161}, "masses_of_one_band_and_valley_in_HSE06": {"electron": {"density_of_states": 0.41, "harmonic_mean": 0.37}, "hole": {"density_of_states": 1.0, "harmonic_mean": 0.49}}}, "notes_on_the_results": {"notes_with_values_in_HSE06_unless_they_name_another_method": ["This B_i(+1) lies 0.98 eV above the lowest that was found at that charge, and so is metastable. The level between the two charges' lowest states is at 3.74 eV from the valence band's edge.", "In HSE06, DD-r²SCAN and HISS the range of the electron's barrier includes an extension from a point at which two orbitals seem to mix, which tends to be too high.", "In HSE06, DD-r²SCAN, HISS and r²SCAN the carrier changes its orbital on the defect between the minima. The curves keep to one orbital, so barriers beyond that change are less sure.", "In HSE06, DD-r²SCAN, HISS and r²SCAN a curve has a hump between the minima, so the straight line is a poor path, and its barriers, phonon energies and cross-sections may be far off."]}, "run_times": ["HSE06 relaxation and search for lower electronic states in our DFT code, 4 runs (217 atoms): 17 to 31 s each on one H100.", "HSE06 in our DFT code: both charges' relaxations, the points of both curves, and the searches for lower electronic states (217 atoms): 145 s on one H100.", "HSE06 relaxation of the perfect supercell, and band edges in the primitive cell, in our DFT code (216 atoms): 10 s on one H100.", "HSE06 electron–phonon couplings with the band edges in our DFT code (217 atoms): 56 s on one H100.", "DD-r²SCAN in our DFT code: both charges' relaxations, the points of both curves, and the searches for lower electronic states (217 atoms): 190 s on one H100.", "DD-r²SCAN relaxation of the perfect supercell, and band edges in the primitive cell, in our DFT code (216 atoms): 12 s on one H100.", "HISS in our DFT code: both charges' relaxations, the points of both curves, and the searches for lower electronic states (217 atoms): 180 s on one H100.", "HISS relaxation of the perfect supercell, and band edges in the primitive cell, in our DFT code (216 atoms): 22 s on one H100.", "r²SCAN in our DFT code: both charges' relaxations, the points of both curves, and the searches for lower electronic states (217 atoms): 526 s on 32 vCPUs (AMD EPYC 9755).", "r²SCAN relaxation of the perfect supercell, and band edges in the primitive cell, in our DFT code (216 atoms): 12 s on 32 vCPUs (AMD EPYC 9755)."]}